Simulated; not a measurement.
{"formula": "RbAgPu2Br8", "space_group": "P2/m", "property": "effective masses", "method": {"name": "r²SCAN+rVV10 without spin–orbit coupling or phonons, as the bare bands' conductivity masses, averaged over each edge's carriers at 300 K", "program": "The DFT code and BoltzTraP2 26.3.1"}, "notes": ["A carrier's mass is the harmonic mean over directions.", "The distance to the next band is the least at one k-point, among the states within 0.1 eV of the edge.", "The moments are held in their order, which a real crystal may have lost at 300 K. Another order, even of nearly the same energy, can halve or double a heavy mass.", "Values are capped at 50 mₑ. A heavier mass is only rough, and the interpolation's noise can make it far too light.", "In reality an actinide's 5f bands are much changed by spin–orbit coupling and by correlation, which are left out, so the figures for any edge that is made of them are only a rough guide.", "Coordinates of k are in the reciprocal axes of the conventional cell.", "The remaining notes are on the crystal's structure and ground state.", "A partly filled 5f shell has several states in r²SCAN, and a calculation can end in one that is up to 0.1 eV per atom above the lowest, with another gap and another ranking of the magnetic orders.", "r²SCAN puts the filled 5f levels of plutonium too high and the empty ones too low, so the real gap may be much wider than r²SCAN's, as it was by 1.5 to 2 eV in our tests of three dioxides.", "With spin–orbit coupling a gap in r²SCAN+rVV10 is usually too narrow, so it needn't be nearer the real one than the gap without.", "r²SCAN+rVV10 can choose the wrong magnetic order, or give one to a crystal that really has none."], "caution": "Some of these results are doubtful; see the notes after them.", "structure": {"cell": {"a": 6.823, "b": 8.953, "c": 6.902, "beta": 94.16}, "sites": [["Rb", "1a", 0, 0, 0], ["Ag", "1b", 0, 0.5, 0], ["Pu", "2l", 0.5, 0.2597, 0.5], ["Br", "2m", 0.2703, 0, 0.6144], ["Br", "2n", 0.2602, 0.5, 0.6415], ["Br", "4o", 0.265, 0.2838, 0.149]], "relaxed_in": "r²SCAN+rVV10", "starting_structure": "a calculated one from the Alexandria database"}, "values": {"electron_mass_mₑ": "over 50", "electron_masses_by_direction_mₑ": {"along b": "over 50", "along a": "over 50", "normal to the ab plane": "over 50"}, "electron_density_of_states_mass_mₑ": 17, "effective_density_of_conduction_states_at_300_K_per_cm3": 1.8e+21, "conduction_bottom_at": "zone-boundary point k = (0.5, 0, 0)", "distance_to_the_next_conduction_band_of_its_spin_eV": 0.11, "hole_mass_mₑ": "over 50", "hole_masses_by_direction_mₑ": {"along [101]": "over 50", "along [10−1]": "over 50", "along b": "over 50"}, "hole_density_of_states_mass_mₑ": 28, "effective_density_of_valence_states_at_300_K_per_cm3": 3.8e+21, "valence_top_at": "zone-boundary point k = (0, 0.5, 0)", "distance_to_the_next_valence_band_of_its_spin_eV": 0.09}, "ground_state": {"method": "r²SCAN+rVV10", "program": "dft", "energy_above_hull_meV_per_atom": 85, "magnetic_order": "antiferromagnetic", "kind_of_order_is_decided_in_this_method": false}, "notes_on_the_results": {"notes": ["Electrons, whose edge lies at the zone-boundary point k = (0.5, 0, 0): 53 mₑ along b, 56 along a and 200 normal to the ab plane, with a harmonic mean of 72. Their density-of-states mass, with all bands and valleys, is 17.4 mₑ. At the edge's own wavevector, the next band of its spin lies 0.17 eV higher. Among the states within 0.1 eV of the edge, that vertical distance falls to about 0.11 eV.", "The valence band comes within 0.02 eV of its top at the zone-boundary point k = (0.5, 0, 0) too.", "Holes, whose edge lies at the zone-boundary point k = (0, 0.5, 0): 530 mₑ along [101], 1500 along [10−1] and 23000 along b, with a harmonic mean of 1100. Their band comes within 0.02 eV of that edge at the zone-boundary point k = (0.5, 0, 0), where the gap counts as direct. Their density-of-states mass, with all bands and valleys, is 28.2 mₑ. At the edge's own wavevector, the next band of its spin lies 0.12 eV lower. Among the states within 0.1 eV of the edge, that vertical distance falls to about 0.09 eV.", "HSE06 puts the valence top at Γ, so the holes' masses may differ from these.", "The gap of these bands, 1.06 eV, is well under HSE06's, 3.04, so their edges may be other states than the real ones, or have other shapes.", "The remaining notes are on the crystal's structure and ground state.", "The ground state's moments on plutonium are the spins alone, without the orbital moments that spin–orbit coupling brings. The real moments on plutonium, and their order, may be quite different, or they may vanish.", "The magnetic order is undecided, since the lowest states are too close to rank with confidence.", "The gap depends on the order: in r²SCAN+rVV10 and on the same k-points, another state, with a net moment of 10.0 μB per formula unit, has a gap that is 0.17 eV narrower."], "on_the_method": {"known_error": "We have no test on magnets or on bands as narrow as its electrons' and holes', whose masses depend strongly on the functional, and whose real carriers often hop as small polarons."}}, "run_times": {"this_property": ["r²SCAN+rVV10 single point with band energies, 5 runs (12 atoms, 96 k-points, spin-polarised): from 74 s (bands at 1 k-point) to 5.5 min (bands at 320 k-points) on 16 vCPUs (Intel Xeon), summing to 19 min.", "BoltzTraP2, band interpolation and Boltzmann transport (12 atoms, 12 bands, 136 irreducible k-points): 4 s on 4 vCPUs (AMD EPYC).", "Together these used 5.2 vCPU-hours."]}}